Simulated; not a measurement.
{"formula": "Ta2W2O11", "space_group": "R-3m", "property": "point defect", "of": {"defect": "O vacancy", "site": ["O", "18h", 0.1611, 0.8389, 0.0754]}, "method": {"name": "HSE06 supercell at one k-point, with the atoms held where r²SCAN+rVV10 left them after a search in PBEsol, and corrected for its size", "program": "VASP 6.6.1, with our DFT code for the band gap and the permittivities, and pydefect 0.10.1 for the correction", "known_error": "Seven anion vacancies' levels were 0.5 eV from measured ones on average."}, "notes": ["Only the nearest neighbours are listed, so longer bonds may be left out.", "The remaining notes are on the crystal's structure and ground state.", "In a wide-gap oxide of Ti, V, Nb, Ta, Mo or W, the gap in r²SCAN+rVV10 is typically 0 to 15% below the measured edge of absorption, by our tests.", "With spin–orbit coupling a gap in r²SCAN+rVV10 is usually too narrow, so it needn't be nearer the real one than the gap without."], "caution": "Some of these results are doubtful; see the notes after them.", "values": {"host_band_gap_eV": 4.31, "stable_charges": [2, 1, 0], "further_charges_may_be_stable": true, "transition_levels": [{"charges": "+2/+1", "above_valence_band_eV": 3.12, "below_conduction_band_eV": 1.19}, {"charges": "+1/0", "above_valence_band_eV": 3.25, "below_conduction_band_eV": 1.05}]}, "structure": {"cell": {"a": 5.644, "c": 24.981}, "sites": [["Ta", "6c", 0, 0, 0.1271], ["W", "6c", 0, 0, 0.3843], ["O", "6c", 0, 0, 0.3153], ["O", "9d", 0.5, 0, 0.5], ["O", "18h", 0.1611, 0.8389, 0.0754]], "relaxed_in": "r²SCAN+rVV10", "starting_structure": "a calculated one from the Open Quantum Materials Database"}, "ground_state": {"method": "r²SCAN+rVV10", "program": "our DFT code", "energy_above_hull_meV_per_atom": 58, "magnetic_order": "none"}, "notes_on_the_results": {"notes": ["Charges from +2 to 0 were calculated, in a supercell of 60 atoms whose images lie 10.6 Å apart. There, at one mean-value k-point, away from Γ, VASP relaxed nine defect structures with PBEsol, and then, with r²SCAN+rVV10, the best at each charge that the defect held. A relaxation stops, often at its first step in the second functional, once it is predicted to gain under 4 meV more in the first or 8 meV in the second, and that gain is counted. One that runs out of steps may have up to 50 meV left. The size correction (after Kumagai and Oba) uses a static permittivity taken as 8 to 35 by axis. In our DFT code's perturbation theory with r²SCAN a polar vibration is too near zero in frequency to fix the permittivity, and that vibration is taken as real and very soft. Of two sites it is on the one that is lowest at a charge of +2, by 0.08 eV in PBEsol. Its other charges were started only there, and on another site its levels may differ.", "VASP then ran HSE06 on three of the defect's structures and on the perfect cell, with the atoms held. Those are the states that were stable in r²SCAN or might become so, and the hybrid hasn't tested any other charge. The valence-band top is the perfect cell's highest level, moved by r²SCAN's step from its k-point to the true top, and the gap of 4.3 eV is HSE06's by our DFT code. These values leave out spin–orbit coupling, which narrows the ground state's gap by 0.15 eV.", "As the Fermi level rises through the gap, the defect's charge goes from +2 to +1, then 0. (+2/+1) lies 3.12 eV above the valence-band top and 1.19 eV below the conduction-band bottom. (+1/0) lies 3.25 eV above the valence-band top and 1.05 eV below the conduction-band bottom. No negative state was found to be stable in the gap.", "Counting from the valence-band top, the study from r²SCAN+rVV10's energies, in the same gap, has (+2/0) at 3.22 eV.", "At a charge of +2, one O atom nearby moves 1.3 Å, to lie between two empty sites, and then has 2 W at 1.86 to 2.16 Å, while 2 other O atoms move 0.9 to 1.3 Å. At a charge of +1, with one unpaired electron and 88% of the atoms' spin on one W, its nearest W (at first 1.79 Å away) moves about 0.05 Å inwards, and its nearest Ta (at first 2.04 Å away) moves about 0.25 Å outwards. At a charge of 0, its nearest W (at first 1.79 Å away) moves about 0.4 Å inwards, and its nearest Ta (at first 2.04 Å away) moves about 0.1 Å inwards.", "It didn't settle on every site, so a lower one may have been missed. No run was made at a negative charge, since the search stops where PBEsol shows no level of the defect's own for more electrons, so such a state isn't ruled out.", "The charge +1 is stable by only 0.06 eV, which is within this method's error, so it may not be stable at all. In such a compound of Ta and W, HSE06's gap may be too wide as well as too narrow, and the levels' depths err with it."]}, "run_times": {"this_property": ["Our DFT code, r²SCAN single point, 2 runs (15 atoms): 7 s (49 k-points) and 10 s (196 k-points) on 4 vCPUs (AMD EPYC).", "Our DFT code, r²SCAN single point with band energies, 2 runs (15 atoms, 49 k-points): 8 s (bands at 12 k-points) and 11 s (bands at 35 k-points) on 4 vCPUs (AMD EPYC).", "Our DFT code, HSE06 single point with band energies (15 atoms, 25 k-points, bands at 2 k-points): 30 s on 16 vCPUs (AMD EPYC).", "Our DFT code, r²SCAN single point with band energies (15 atoms, 108 k-points, bands at 4 k-points): 4 s on 4 vCPUs (AMD EPYC).", "Our DFT code, r²SCAN DFPT Γ-point phonons, permittivity and Born charges with their ground state (15 atoms, 49 k-points, further k-points of its own for the field's response): 22 s on 16 vCPUs (AMD EPYC).", "pydefect, finite-size charge corrections, 10 runs: 1 to 3 s each on 4 vCPUs (AMD EPYC), summing to 23 s.", "Its runs, timed or not, include those on the perfect crystal, and the semilocal search for the defect's structures."]}}